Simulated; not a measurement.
{"formula": "MgNi3Al2", "space_group": "P4/mmm", "property": "orbital make-up of the electronic states", "method": {"name": "r²SCAN, with Löwdin's projections of the states", "program": "our DFT code", "known_error": "In our tests on 61 crystals, our DFT code and VASP agreed within 0.05 eV on a centre and 1 point on a share nine times in ten, but another choice of orbitals often changes a share by 10 to 60% of itself, and typically moves a centre by 0.1 eV, or by 0.3 for an early metal's d and 0.7 for a metal's p."}, "notes": ["Our DFT code projects the states on free atoms' orbitals, made orthogonal by Löwdin's method, and our own script averages over energy, so counts and shares are approximate.", "A shell's centre is the mean energy of the middle 80% of its filled states, over all its element's atoms, and its marks are the means around their 10% and 90% points. Its count includes its share of the bonds, so a formally empty shell has one too.", "Energies are from the Fermi level, and states are counted down to −12 eV, or −17 for Al 3p. A shell may have gaps between its marks, so its centre is a mean and needn't be a level. Weight in a distant band can pull a mark far out, and the centre too.", "Densities of states are of both spins, and are converged to about 5%, except beside narrow peaks and in dips. Those at the Fermi level are averaged over about 0.1 eV, so beside a steep edge they take in its tail.", "The rest of the states lies in shells that aren't named, such as most elements' outer s, or in no orbital, as between the atoms. Most metals' empty p shells aren't projected on, so their neighbours' counts and shares take in part of that weight."], "structure": {"cell": {"a": 2.86, "c": 9.127}, "sites": [["Mg", "1a", 0, 0, 0], ["Ni", "1d", 0.5, 0.5, 0.5], ["Ni", "2h", 0.5, 0.5, 0.1935], ["Al", "2g", 0, 0, 0.3408]], "relaxed_in": "r²SCAN", "starting_structure": "a calculated one from the Alexandria database"}, "values": {"filled_shells": {"Ni 3d": {"electrons_per_atom": 9.0, "centre_eV": -2.15, "lower_mark_eV": -3.7, "upper_mark_eV": -1.1}, "Al 3p": {"electrons_per_atom": 2.5, "centre_eV": -4.35, "lower_mark_eV": -8.1, "upper_mark_eV": -1.2}}, "states_at_the_fermi_level_per_eV_per_atom": 0.48, "mean_states_per_eV_per_atom_in_ranges_from_the_fermi_level": {"−1.5 to 0 eV": 0.69, "−0.3 to 0 eV": 0.51, "0 to 0.3 eV": 0.4, "0 to 1.5 eV": 0.3}, "shares_at_the_fermi_level_percent": {"Ni 3d": 59, "Al 3p": 18, "the rest": 22}, "states_at_the_fermi_level_per_eV_per_atom_of_its_element": {"Ni 3d": 0.57, "Al 3p": 0.27}}, "ground_state": {"method": "r²SCAN", "program": "our DFT code", "energy_above_hull_meV_per_atom": 3, "magnetic_order": "none"}, "notes_on_the_results": {"notes": ["Within 1.5 eV of the Fermi level the density of states, per eV and atom and averaged over about 0.1 eV, is highest (2.32) at the lower end of that range. Within 1.5 eV of the Fermi level it is lowest (0.20) at the upper end of that range."]}, "run_times": {"this_property": ["Our DFT code, r²SCAN single point with density of states (6 atoms, 576 k-points, 4,232-point k-mesh for the density of states): 26 s on 4 vCPUs (AMD EPYC)."]}}